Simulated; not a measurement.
{"series": "C as an interstitial at the interfaces of CoSi (B20)", "what_changes": "the other material or the faces that meet", "about": "These values are gathered from the members' own records, and the series may have further members that aren't given here. A pair of members is compared in the methods that have both. The methods disagree on it if two put it in opposite orders, each by more than any stated margin, and it's otherwise too close to tell if one is within that margin. Signs are counted likewise. A percentage is null where the mean size is within the margin. Agreement between methods doesn't show that they're right.", "quantities": [{"quantity": "segregation energy, in eV: the guest's lowest form at the interface less its lowest in the bulk, so negative where it's bound", "methods_and_checks": [{"for": ["coincidence interface of B20 CoSi(001) with two sheets of graphene"], "about": "r²SCAN+rVV10 relaxations, from a learned potential's search, with the other methods as single points on those structures, scaled to their own lattices. They're at 0 K, with one guest in a small periodic cell. A guest is kept to its named sort of site, in the bulk too, though it may prefer another. In our tests on 6 cases at interfaces, twice the area moved the lowest segregation energy by 0.04 eV on average (8% of the mean size, and at most 0.11 eV), and the change in the work of separation by 0.07 eV on average (8% of the mean size, and at most 0.18 eV). Harder searches on other potentials found a form over 0.05 eV lower, in the bulk or at the interface, in none of 20 random cases, and on the faces in 4 of 20. None of those tests had a compound wire or SiO2. An added guest in a conducting compound has many forms. Too few measurements could be compared to pass or fail our segregation energies at interfaces. Against the only one, a loosely measured enthalpy at Al's interface with Al₂O₃, r²SCAN bound the guest too weakly, by 57% of the measured size."}, {"for": ["coincidence interface of B20 CoSi(001) with TiN(001)", "coincidence interface of B20 CoSi(001) with N-terminated TiN(111)", "coincidence interface of B20 CoSi(001) with Ru(0001)", "coincidence interface of B20 CoSi(001) with bcc Ta(110)", "coincidence interface of B20 CoSi(001) with Ti(0001)", "coincidence interface of B20 CoSi(001) with Ti-terminated TiN(111)", "coincidence interface of B20 CoSi(001) with Ta-terminated WC-type TaN(0001)", "coincidence interface of B20 CoSi(001) with O-terminated α-quartz SiO2(0001)"], "about": "r²SCAN relaxations, from a learned potential's search, with the other methods as single points on those structures, scaled to their own lattices. They're at 0 K, with one guest in a small periodic cell. A guest is kept to its named sort of site, in the bulk too, though it may prefer another. In our tests on 6 cases at interfaces, twice the area moved the lowest segregation energy by 0.04 eV on average (8% of the mean size, and at most 0.11 eV), and the change in the work of separation by 0.07 eV on average (8% of the mean size, and at most 0.18 eV). Harder searches on other potentials found a form over 0.05 eV lower, in the bulk or at the interface, in none of 20 random cases, and on the faces in 4 of 20. None of those tests had a compound wire or SiO2. An added guest in a conducting compound has many forms. Too few measurements could be compared to pass or fail our segregation energies at interfaces. Against the only one, a loosely measured enthalpy at Al's interface with Al₂O₃, r²SCAN bound the guest too weakly, by 57% of the measured size."}], "members": [{"member": "coincidence interface of B20 CoSi(001) with two sheets of graphene", "note": "r²SCAN gives CoSi moments here that are probably that functional's error, and which have moved its values at such interfaces by up to about 30%. So the other methods are the better guide. In r²SCAN+rVV10, at the interface, the final single point has forces of up to 0.39 eV/Å, so the form may lie somewhat lower. In r²SCAN+rVV10, at the interface, the cell without the guest is magnetic, which may be an artefact. In RPBE+D4, at the interface, there's no value. Another form or spin state lies over 0.05 eV below r²SCAN+rVV10's lowest there, in that method.", "r²SCAN+rVV10": -2.62, "rev-vdW-DF2": -2.34}, {"member": "coincidence interface of B20 CoSi(001) with TiN(001)", "note": "r²SCAN gives CoSi moments here that are probably that functional's error, and which have moved its values at such interfaces by up to about 30%. So the other methods are the better guide. In r²SCAN, at the interface, the cell without the guest is magnetic, which may be an artefact.", "r²SCAN": -3.05, "PBEsol": -3.1, "RPBE": -2.75}, {"member": "coincidence interface of B20 CoSi(001) with N-terminated TiN(111)", "note": "r²SCAN gives CoSi moments here that are probably that functional's error, and which have moved its values at such interfaces by up to about 30%. So the other methods are the better guide. In r²SCAN, at the interface, the final single point has forces of up to 0.45 eV/Å, so the form may lie somewhat lower. In r²SCAN and RPBE, at the interface, the cell without the guest is magnetic, which may be an artefact.", "r²SCAN": -3.98, "PBEsol": -3.86, "RPBE": -3.73}, {"member": "coincidence interface of B20 CoSi(001) with Ru(0001)", "note": "r²SCAN gives CoSi moments here that are probably that functional's error, and which have moved its values at such interfaces by up to about 30%. So the other methods are the better guide. In r²SCAN, at the interface, the cell without the guest is magnetic, which may be an artefact.", "r²SCAN": -3.33, "PBEsol": -3.46, "RPBE": -3.07}, {"member": "coincidence interface of B20 CoSi(001) with bcc Ta(110)", "note": "r²SCAN gives CoSi moments here that are probably that functional's error, and which have moved its values at such interfaces by up to about 30%. So the other methods are the better guide. In r²SCAN, at the interface, the cell without the guest is magnetic, which may be an artefact.", "r²SCAN": -5.17, "PBEsol": -5.11, "RPBE": -4.8}, {"member": "coincidence interface of B20 CoSi(001) with Ti(0001)", "note": "r²SCAN gives CoSi moments here that are probably that functional's error, and which have moved its values at such interfaces by up to about 30%. So the other methods are the better guide. In r²SCAN, at the interface, the cell without the guest is magnetic, which may be an artefact.", "r²SCAN": -5.52, "PBEsol": -5.41, "RPBE": -4.93}, {"member": "coincidence interface of B20 CoSi(001) with Ti-terminated TiN(111)", "note": "r²SCAN gives CoSi moments here that are probably that functional's error, and which have moved its values at such interfaces by up to about 30%. So the other methods are the better guide. In r²SCAN, at the interface, the cell without the guest is magnetic, which may be an artefact.", "r²SCAN": -4.05, "PBEsol": -4.03, "RPBE": -3.65}, {"member": "coincidence interface of B20 CoSi(001) with Ta-terminated WC-type TaN(0001)", "note": "r²SCAN gives CoSi moments here that are probably that functional's error, and which have moved its values at such interfaces by up to about 30%. So the other methods are the better guide. In r²SCAN, at the interface, the cell without the guest is magnetic, which may be an artefact.", "r²SCAN": -3.79, "PBEsol": -3.83, "RPBE": -3.41}, {"member": "coincidence interface of B20 CoSi(001) with O-terminated α-quartz SiO2(0001)", "note": "r²SCAN gives CoSi moments here that are probably that functional's error, and which have moved its values at such interfaces by up to about 30%. So the other methods are the better guide. In r²SCAN, at the interface, the final single point has forces of up to 0.29 eV/Å, so the form may lie somewhat lower. In r²SCAN, at the interface, the cell without the guest is magnetic, which may be an artefact. In PBEsol and RPBE, at the interface, there's no value. Another form or spin state lies over 0.05 eV below r²SCAN's lowest there, in those methods.", "r²SCAN": -4.07}], "agreement": {"margin": 0.05, "all methods": {"on_each_member's_sign": {"agree": 8, "disagree": 0}, "on_each_pair's_order": {"agree": 19, "disagree": 1, "too_close_to_tell": 1}}, "PBEsol against r²SCAN": {"on_each_member's_sign": {"agree": 7, "disagree": 0}, "on_each_pair's_order": {"agree": 20, "disagree": 0, "too_close_to_tell": 1}, "mean_difference": 0.0129, "mean_absolute_difference_as_percent_of_the_mean_size": 1.8, "mean_absolute_difference_in_changes_between_members_as_percent_of_their_mean_size": 10.3}, "RPBE against r²SCAN": {"on_each_member's_sign": {"agree": 7, "disagree": 0}, "on_each_pair's_order": {"agree": 20, "disagree": 1}, "mean_difference": 0.364, "mean_absolute_difference_as_percent_of_the_mean_size": 8.8, "mean_absolute_difference_in_changes_between_members_as_percent_of_their_mean_size": 12.2}}}, {"quantity": "change in the ideal work of separation, in eV for each guest, when the interface is parted into two free faces, with the guest on the face of the wire", "methods_and_checks": [{"for": ["coincidence interface of B20 CoSi(001) with two sheets of graphene"], "about": "r²SCAN+rVV10 relaxations, from a learned potential's search, with the other methods as single points on those structures, scaled to their own lattices. They're at 0 K, with one guest in a small periodic cell. A guest is kept to its named sort of site, in the bulk too, though it may prefer another. In our tests on 6 cases at interfaces, twice the area moved the lowest segregation energy by 0.04 eV on average (8% of the mean size, and at most 0.11 eV), and the change in the work of separation by 0.07 eV on average (8% of the mean size, and at most 0.18 eV). Harder searches on other potentials found a form over 0.05 eV lower, in the bulk or at the interface, in none of 20 random cases, and on the faces in 4 of 20. None of those tests had a compound wire or SiO2. An added guest in a conducting compound has many forms. This sort missed its lab check, of the sign of a guest's effect on adhesion. With the guest in the lowest form that counted on either face, r²SCAN (in some cases r²SCAN+rVV10) had the right sign in 12 of 13 cases where it lowers a measured adhesion, and in 6 of 11 where it raises one (3 of 11 before we found values on oxides' faces unsound, and stopped counting them). With the guest kept on the wire's face those were 9 of 13 and 9 of 11. Most of the measurements are loose, and a bare face can be far more reactive than a real one."}, {"for": ["coincidence interface of B20 CoSi(001) with TiN(001)", "coincidence interface of B20 CoSi(001) with N-terminated TiN(111)", "coincidence interface of B20 CoSi(001) with Ru(0001)", "coincidence interface of B20 CoSi(001) with bcc Ta(110)", "coincidence interface of B20 CoSi(001) with Ti(0001)", "coincidence interface of B20 CoSi(001) with Ti-terminated TiN(111)", "coincidence interface of B20 CoSi(001) with Ta-terminated WC-type TaN(0001)", "coincidence interface of B20 CoSi(001) with O-terminated α-quartz SiO2(0001)"], "about": "r²SCAN relaxations, from a learned potential's search, with the other methods as single points on those structures, scaled to their own lattices. They're at 0 K, with one guest in a small periodic cell. A guest is kept to its named sort of site, in the bulk too, though it may prefer another. In our tests on 6 cases at interfaces, twice the area moved the lowest segregation energy by 0.04 eV on average (8% of the mean size, and at most 0.11 eV), and the change in the work of separation by 0.07 eV on average (8% of the mean size, and at most 0.18 eV). Harder searches on other potentials found a form over 0.05 eV lower, in the bulk or at the interface, in none of 20 random cases, and on the faces in 4 of 20. None of those tests had a compound wire or SiO2. An added guest in a conducting compound has many forms. This sort missed its lab check, of the sign of a guest's effect on adhesion. With the guest in the lowest form that counted on either face, r²SCAN (in some cases r²SCAN+rVV10) had the right sign in 12 of 13 cases where it lowers a measured adhesion, and in 6 of 11 where it raises one (3 of 11 before we found values on oxides' faces unsound, and stopped counting them). With the guest kept on the wire's face those were 9 of 13 and 9 of 11. Most of the measurements are loose, and a bare face can be far more reactive than a real one."}], "members": [{"member": "coincidence interface of B20 CoSi(001) with two sheets of graphene", "note": "r²SCAN gives CoSi moments here that are probably that functional's error, and which have moved its values at such interfaces by up to about 30%. So the other methods are the better guide. In r²SCAN+rVV10, at the interface, the final single point has forces of up to 0.39 eV/Å, so the form may lie somewhat lower. In r²SCAN+rVV10, at the interface, the cell without the guest is magnetic, which may be an artefact. In RPBE+D4, at the interface, there's no value. Another form or spin state lies over 0.05 eV below r²SCAN+rVV10's lowest there, in that method. In r²SCAN+rVV10 and RPBE+D4, on the faces, the cell without the guest is magnetic, which may be an artefact.", "r²SCAN+rVV10": -0.09, "rev-vdW-DF2": -0.14}, {"member": "coincidence interface of B20 CoSi(001) with TiN(001)", "note": "r²SCAN gives CoSi moments here that are probably that functional's error, and which have moved its values at such interfaces by up to about 30%. So the other methods are the better guide. In r²SCAN, at the interface, the cell without the guest is magnetic, which may be an artefact. In r²SCAN and RPBE, on the faces, the cell without the guest is magnetic, which may be an artefact.", "r²SCAN": 0.36, "PBEsol": 0.45, "RPBE": 0.29}, {"member": "coincidence interface of B20 CoSi(001) with N-terminated TiN(111)", "note": "r²SCAN gives CoSi moments here that are probably that functional's error, and which have moved its values at such interfaces by up to about 30%. So the other methods are the better guide. In r²SCAN, at the interface, the final single point has forces of up to 0.45 eV/Å, so the form may lie somewhat lower. In r²SCAN and RPBE, at the interface, the cell without the guest is magnetic, which may be an artefact. In r²SCAN and RPBE, on the faces, the cell without the guest is magnetic, which may be an artefact.", "r²SCAN": 1.23, "PBEsol": 1.19, "RPBE": 1.24}, {"member": "coincidence interface of B20 CoSi(001) with Ru(0001)", "note": "r²SCAN gives CoSi moments here that are probably that functional's error, and which have moved its values at such interfaces by up to about 30%. So the other methods are the better guide. In r²SCAN, at the interface, the cell without the guest is magnetic, which may be an artefact. In r²SCAN and RPBE, on the faces, the cell without the guest is magnetic, which may be an artefact. The clean CoSi parts more easily within itself, so this isn't where the joint would break, and its own atoms may also gain by staying on the other face.", "r²SCAN": 0.6, "PBEsol": 0.87, "RPBE": 0.62}, {"member": "coincidence interface of B20 CoSi(001) with bcc Ta(110)", "note": "r²SCAN gives CoSi moments here that are probably that functional's error, and which have moved its values at such interfaces by up to about 30%. So the other methods are the better guide. In r²SCAN, at the interface, the cell without the guest is magnetic, which may be an artefact. In r²SCAN and RPBE, on the faces, the cell without the guest is magnetic, which may be an artefact. The clean CoSi parts more easily within itself, so this isn't where the joint would break, and its own atoms may also gain by staying on the other face.", "r²SCAN": 2.4, "PBEsol": 2.43, "RPBE": 2.31}, {"member": "coincidence interface of B20 CoSi(001) with Ti(0001)", "note": "r²SCAN gives CoSi moments here that are probably that functional's error, and which have moved its values at such interfaces by up to about 30%. So the other methods are the better guide. In r²SCAN, at the interface, the cell without the guest is magnetic, which may be an artefact. A form on the faces that relaxed about 0.5 eV lower isn't counted, since in it the guest has sunk into the other material, or displaced one of its atoms. In r²SCAN, PBEsol and RPBE, on the faces, the cell without the guest is magnetic, and the guest can change its moments. The clean CoSi parts more easily within itself, so this isn't where the joint would break, and its own atoms may also gain by staying on the other face.", "r²SCAN": 2.75, "PBEsol": 2.75, "RPBE": 2.45}, {"member": "coincidence interface of B20 CoSi(001) with Ti-terminated TiN(111)", "note": "r²SCAN gives CoSi moments here that are probably that functional's error, and which have moved its values at such interfaces by up to about 30%. So the other methods are the better guide. In r²SCAN, at the interface, the cell without the guest is magnetic, which may be an artefact. In r²SCAN, PBEsol and RPBE, on the faces, the cell without the guest is magnetic, and the guest can change its moments. The clean CoSi parts more easily within itself, so this isn't where the joint would break, and its own atoms may also gain by staying on the other face.", "r²SCAN": 1.28, "PBEsol": 1.36, "RPBE": 1.16}, {"member": "coincidence interface of B20 CoSi(001) with Ta-terminated WC-type TaN(0001)", "note": "r²SCAN gives CoSi moments here that are probably that functional's error, and which have moved its values at such interfaces by up to about 30%. So the other methods are the better guide. In r²SCAN, at the interface, the cell without the guest is magnetic, which may be an artefact. A form on the faces that relaxed about 0.9 eV lower isn't counted, since in it the guest has sunk into the other material, or displaced one of its atoms. In r²SCAN and RPBE, on the faces, the cell without the guest is magnetic, which may be an artefact. The clean CoSi parts more easily within itself, so this isn't where the joint would break, and its own atoms may also gain by staying on the other face.", "r²SCAN": 1.0, "PBEsol": 1.18, "RPBE": 0.9}, {"member": "coincidence interface of B20 CoSi(001) with O-terminated α-quartz SiO2(0001)", "note": "r²SCAN gives CoSi moments here that are probably that functional's error, and which have moved its values at such interfaces by up to about 30%. So the other methods are the better guide. In r²SCAN, at the interface, the final single point has forces of up to 0.29 eV/Å, so the form may lie somewhat lower. In r²SCAN, at the interface, the cell without the guest is magnetic, which may be an artefact. In PBEsol and RPBE, at the interface, there's no value. Another form or spin state lies over 0.05 eV below r²SCAN's lowest there, in those methods. Relaxed again without the guest, the host of the form on the CoSi ends in another form, 0.25 eV below the clean parted cell in r²SCAN. The guest's energies there count from that host. If it takes that form only once the guest has gone, they're too high by as much. In r²SCAN, PBEsol and RPBE, on the faces, the cell without the guest is magnetic, and the guest can change its moments. The clean CoSi parts more easily within itself, so this isn't where the joint would break, and its own atoms may also gain by staying on the other face. So its faces are metastable, and the value of a guest that disturbs them is unsure by up to about 1.7 eV. The bare oxygen-rich face is far more reactive than a real one, and the lowest way of pairing its oxygens wasn't searched for.", "r²SCAN": -0.08}], "agreement": {"margin": 0.05, "all methods": {"on_each_member's_sign": {"agree": 8, "disagree": 0}, "on_each_pair's_order": {"agree": 19, "disagree": 1, "too_close_to_tell": 1}}, "PBEsol against r²SCAN": {"on_each_member's_sign": {"agree": 7, "disagree": 0}, "on_each_pair's_order": {"agree": 19, "disagree": 0, "too_close_to_tell": 2}, "mean_difference": 0.0871, "mean_absolute_difference_as_percent_of_the_mean_size": 7.2, "mean_absolute_difference_in_changes_between_members_as_percent_of_their_mean_size": 12.2}, "RPBE against r²SCAN": {"on_each_member's_sign": {"agree": 7, "disagree": 0}, "on_each_pair's_order": {"agree": 20, "disagree": 0, "too_close_to_tell": 1}, "mean_difference": -0.0929, "mean_absolute_difference_as_percent_of_the_mean_size": 7.4, "mean_absolute_difference_in_changes_between_members_as_percent_of_their_mean_size": 11.3}}}, {"quantity": "change in the ideal work of separation, in eV for each guest, when the interface is parted into two free faces, with the guest on the face of the other material", "methods_and_checks": [{"for": ["coincidence interface of B20 CoSi(001) with two sheets of graphene"], "about": "r²SCAN+rVV10 relaxations, from a learned potential's search, with the other methods as single points on those structures, scaled to their own lattices. They're at 0 K, with one guest in a small periodic cell. A guest is kept to its named sort of site, in the bulk too, though it may prefer another. In our tests on 6 cases at interfaces, twice the area moved the lowest segregation energy by 0.04 eV on average (8% of the mean size, and at most 0.11 eV), and the change in the work of separation by 0.07 eV on average (8% of the mean size, and at most 0.18 eV). Harder searches on other potentials found a form over 0.05 eV lower, in the bulk or at the interface, in none of 20 random cases, and on the faces in 4 of 20. None of those tests had a compound wire or SiO2. An added guest in a conducting compound has many forms. This sort missed its lab check, of the sign of a guest's effect on adhesion. With the guest in the lowest form that counted on either face, r²SCAN (in some cases r²SCAN+rVV10) had the right sign in 12 of 13 cases where it lowers a measured adhesion, and in 6 of 11 where it raises one (3 of 11 before we found values on oxides' faces unsound, and stopped counting them). With the guest kept on the wire's face those were 9 of 13 and 9 of 11. Most of the measurements are loose, and a bare face can be far more reactive than a real one."}, {"for": ["coincidence interface of B20 CoSi(001) with TiN(001)", "coincidence interface of B20 CoSi(001) with N-terminated TiN(111)", "coincidence interface of B20 CoSi(001) with Ru(0001)", "coincidence interface of B20 CoSi(001) with bcc Ta(110)", "coincidence interface of B20 CoSi(001) with Ti(0001)", "coincidence interface of B20 CoSi(001) with Ti-terminated TiN(111)", "coincidence interface of B20 CoSi(001) with Ta-terminated WC-type TaN(0001)"], "about": "r²SCAN relaxations, from a learned potential's search, with the other methods as single points on those structures, scaled to their own lattices. They're at 0 K, with one guest in a small periodic cell. A guest is kept to its named sort of site, in the bulk too, though it may prefer another. In our tests on 6 cases at interfaces, twice the area moved the lowest segregation energy by 0.04 eV on average (8% of the mean size, and at most 0.11 eV), and the change in the work of separation by 0.07 eV on average (8% of the mean size, and at most 0.18 eV). Harder searches on other potentials found a form over 0.05 eV lower, in the bulk or at the interface, in none of 20 random cases, and on the faces in 4 of 20. None of those tests had a compound wire or SiO2. An added guest in a conducting compound has many forms. This sort missed its lab check, of the sign of a guest's effect on adhesion. With the guest in the lowest form that counted on either face, r²SCAN (in some cases r²SCAN+rVV10) had the right sign in 12 of 13 cases where it lowers a measured adhesion, and in 6 of 11 where it raises one (3 of 11 before we found values on oxides' faces unsound, and stopped counting them). With the guest kept on the wire's face those were 9 of 13 and 9 of 11. Most of the measurements are loose, and a bare face can be far more reactive than a real one."}], "members": [{"member": "coincidence interface of B20 CoSi(001) with two sheets of graphene", "note": "r²SCAN gives CoSi moments here that are probably that functional's error, and which have moved its values at such interfaces by up to about 30%. So the other methods are the better guide. In r²SCAN+rVV10, at the interface, the final single point has forces of up to 0.39 eV/Å, so the form may lie somewhat lower. In r²SCAN+rVV10, at the interface, the cell without the guest is magnetic, which may be an artefact. In RPBE+D4, at the interface, there's no value. Another form or spin state lies over 0.05 eV below r²SCAN+rVV10's lowest there, in that method. In r²SCAN+rVV10 and RPBE+D4, on the faces, the cell without the guest is magnetic, which may be an artefact.", "r²SCAN+rVV10": 4.72, "rev-vdW-DF2": 4.7}, {"member": "coincidence interface of B20 CoSi(001) with TiN(001)", "note": "r²SCAN gives CoSi moments here that are probably that functional's error, and which have moved its values at such interfaces by up to about 30%. So the other methods are the better guide. In r²SCAN, at the interface, the cell without the guest is magnetic, which may be an artefact. In r²SCAN and RPBE, on the faces, the cell without the guest is magnetic, which may be an artefact.", "r²SCAN": 0.9, "PBEsol": 1.26, "RPBE": 1.06}, {"member": "coincidence interface of B20 CoSi(001) with N-terminated TiN(111)", "note": "r²SCAN gives CoSi moments here that are probably that functional's error, and which have moved its values at such interfaces by up to about 30%. So the other methods are the better guide. In r²SCAN, at the interface, the final single point has forces of up to 0.45 eV/Å, so the form may lie somewhat lower. In r²SCAN and RPBE, at the interface, the cell without the guest is magnetic, which may be an artefact. In r²SCAN and RPBE, on the faces, the cell without the guest is magnetic, which may be an artefact.", "r²SCAN": 0.13, "PBEsol": -0.53, "RPBE": 0.09}, {"member": "coincidence interface of B20 CoSi(001) with Ru(0001)", "note": "r²SCAN gives CoSi moments here that are probably that functional's error, and which have moved its values at such interfaces by up to about 30%. So the other methods are the better guide. In r²SCAN, at the interface, the cell without the guest is magnetic, which may be an artefact. In r²SCAN and RPBE, on the faces, the cell without the guest is magnetic, which may be an artefact. The clean CoSi parts more easily within itself, so this isn't where the joint would break, and its own atoms may also gain by staying on the other face.", "r²SCAN": -1.18, "PBEsol": -0.92, "RPBE": -1.08}, {"member": "coincidence interface of B20 CoSi(001) with bcc Ta(110)", "note": "r²SCAN gives CoSi moments here that are probably that functional's error, and which have moved its values at such interfaces by up to about 30%. So the other methods are the better guide. In r²SCAN, at the interface, the cell without the guest is magnetic, which may be an artefact. In r²SCAN and RPBE, on the faces, the cell without the guest is magnetic, which may be an artefact. The clean CoSi parts more easily within itself, so this isn't where the joint would break, and its own atoms may also gain by staying on the other face.", "r²SCAN": -0.79, "PBEsol": -0.51, "RPBE": -0.66}, {"member": "coincidence interface of B20 CoSi(001) with Ti(0001)", "note": "r²SCAN gives CoSi moments here that are probably that functional's error, and which have moved its values at such interfaces by up to about 30%. So the other methods are the better guide. In r²SCAN, at the interface, the cell without the guest is magnetic, which may be an artefact. A form on the faces that relaxed about 0.5 eV lower isn't counted, since in it the guest has sunk into the other material, or displaced one of its atoms. In r²SCAN, PBEsol and RPBE, on the faces, the cell without the guest is magnetic, and the guest can change its moments. The clean CoSi parts more easily within itself, so this isn't where the joint would break, and its own atoms may also gain by staying on the other face.", "r²SCAN": 0.02, "PBEsol": 0.07, "RPBE": -0.05}, {"member": "coincidence interface of B20 CoSi(001) with Ti-terminated TiN(111)", "note": "r²SCAN gives CoSi moments here that are probably that functional's error, and which have moved its values at such interfaces by up to about 30%. So the other methods are the better guide. In r²SCAN, at the interface, the cell without the guest is magnetic, which may be an artefact. In r²SCAN, PBEsol and RPBE, on the faces, the cell without the guest is magnetic, and the guest can change its moments. The clean CoSi parts more easily within itself, so this isn't where the joint would break, and its own atoms may also gain by staying on the other face.", "r²SCAN": -0.41, "PBEsol": -0.14, "RPBE": -0.43}, {"member": "coincidence interface of B20 CoSi(001) with Ta-terminated WC-type TaN(0001)", "note": "r²SCAN gives CoSi moments here that are probably that functional's error, and which have moved its values at such interfaces by up to about 30%. So the other methods are the better guide. In r²SCAN, at the interface, the cell without the guest is magnetic, which may be an artefact. A form on the faces that relaxed about 0.9 eV lower isn't counted, since in it the guest has sunk into the other material, or displaced one of its atoms. In r²SCAN and RPBE, on the faces, the cell without the guest is magnetic, which may be an artefact. The clean CoSi parts more easily within itself, so this isn't where the joint would break, and its own atoms may also gain by staying on the other face.", "r²SCAN": -1.01, "PBEsol": -0.57, "RPBE": -0.93}], "agreement": {"margin": 0.05, "all methods": {"on_each_member's_sign": {"agree": 6, "disagree": 1, "too_close_to_tell": 1}, "on_each_pair's_order": {"agree": 17, "disagree": 2, "too_close_to_tell": 2}}, "PBEsol against r²SCAN": {"on_each_member's_sign": {"agree": 5, "disagree": 1, "too_close_to_tell": 1}, "on_each_pair's_order": {"agree": 17, "disagree": 2, "too_close_to_tell": 2}, "mean_difference": 0.143, "mean_absolute_difference_as_percent_of_the_mean_size": 52.3, "mean_absolute_difference_in_changes_between_members_as_percent_of_their_mean_size": 42.2}, "RPBE against r²SCAN": {"on_each_member's_sign": {"agree": 6, "disagree": 0, "too_close_to_tell": 1}, "on_each_pair's_order": {"agree": 21, "disagree": 0}, "mean_difference": 0.0486, "mean_absolute_difference_as_percent_of_the_mean_size": 13.5, "mean_absolute_difference_in_changes_between_members_as_percent_of_their_mean_size": 12.3}}}]}